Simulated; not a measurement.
{"material": "P4/mmm MnIr(110) on I4/mmm TiGa₃(001)", "family": "joints between two conductors", "design": {"substrate": "TiGa3", "film": "MnIr", "fit": 1}, "method": "One abrupt interface between two stoichiometric slabs in vacuum, at 0 K, with the film strained to the substrate. Indices are on the axes of each space group's standard setting. Each crystal was relaxed beforehand in r²SCAN+rVV10 in VASP. The learned potential PET-MAD ranked its faces and endings, and with D3 chose the arrangement, and but for magnetic metals and some other magnets set the film's thinning and inner displacements and each slab's far face, which DFT holds as they are. r²SCAN+rVV10 in our DFT code (PAW, 480 eV, dipole correction) relaxed up to 6 Å on each side of the interface, and the same atoms of each slab alone, for up to three pairs of endings. The values are those of the pair with the highest work of separation less the cost of its two cuts, which is the potential's less what the bare slabs gain in DFT.", "check_against_measurements": {"summary": "The works were compared with published values for 30 pairs. The 6 pairs of solid elements, whose values rest on estimated surface energies, were 0.27 J/m² off (root mean square), but the 24 of a metal on a carbide, nitride or boride, mostly measured as liquid drops and then raised by 28% (the median by which the solid metals' calculated surface energies exceed their liquids' measured surface tensions), were 1.3 J/m² too high on average, and their differences hardly beat predicting none (1.15 against 1.26 J/m²). The work functions of 41 faces, nearly all of elements, were 0.31 eV off, and 0.11 eV too low on average. Works between other compounds, and the distance, are unchecked. About a fifth of the library was added after this comparison: most of its magnets, ordered alloys and semimetals, every crystal of over 24 atoms, and those with Pr, Nd or a noble gas.", "properties": {"work of separation": {"bar": "missed, with an error in a change of 1.18 J/m², against a bar of 0.45 and 1.44 for predicting no change", "least_change_taken_as_resolved": "1.45 J/m²"}, "contact potential": {"bar": "missed, with an error in a change of 0.41 eV, against a bar of 0.30 and 0.82 for predicting no change", "least_change_taken_as_resolved": "0.45 eV"}}}, "warnings": ["r²SCAN often makes a magnetic metal's moments too large, as it may MnIr's.", "Nothing tests how far the two crystals would react in time, or whether this interface could be grown. Other faces, endings or oxygen contents can give very different values."], "substrate": {"formula": "TiGa3", "space_group": "I4/mmm", "lattice_lengths_A": [3.751, 3.751, 8.709], "face": "(001)", "cells_in_the_ending": 1, "outer_planes_before_relaxing": "TiGa, Ga₂ at 2.2 Å", "on_the_relaxed_bare_face": "each element's outermost atom lies at a depth of 0.0 Å for Ga and 0.4 Å for Ti", "bare_work_function_eV": 4.32}, "film": {"formula": "MnIr", "space_group": "P4/mmm", "lattice_lengths_A": [2.728, 2.728, 3.598], "face": "(110)", "cells_in_the_ending": 1, "outer_planes_before_relaxing": "MnIr, MnIr at 1.9 Å", "on_the_relaxed_bare_face": "each element's outermost atom lies at a depth of 0.0 Å for Mn and 0.1 Å for Ir", "note": "The lattice lengths are the unstrained crystal's, and the bare levels the strained film's.", "bare_work_function_eV": 4.84}, "fit": "1 cell of MnIr(110) on 1 of TiGa₃(001), with [1-10] along [100], in 14.1 Å² and 24 atoms; the film is strained by +4.2% and −2.8% in the plane and −0.8% along its normal", "values": {"work_of_separation_J_per_m2": 5.21, "shortest_distance_across_A": 2.59, "contact_potential_eV": 0.53}, "standard_errors": {}, "definitions": {"work_of_separation_J_per_m2": "The energy to part the interface into two relaxed slabs, with the film still strained.", "shortest_distance_across_A": "The shortest distance between an atom of the substrate and one of the film.", "contact_potential_eV": "The film's work function less the substrate's, on the bare faces that join."}, "search": ["the learned potential PET-MAD, with D3's dispersion, relaxed 32 placings of 2 pairs of endings, and has a work of separation of 5.72 J/m² for this one", "TiGa₃ ends, before relaxing and in one cell of its face, in TiGa, Ga₂ at 2.2 Å", "MnIr ends, before relaxing and in one cell of its face, in MnIr, MnIr at 1.9 Å", "MnIr's (110) is (100) on the fcc-like axes that are often used for it", "the potential has no spin, and was given V in place of Mn", "in the search, magnetic MnIr kept its bulk's structure throughout"], "other_endings": ["in the same DFT with TiGa₃ ending in Ga₂, TiGa at 2.2 Å, which ranks 0.24 J/m² behind: contact potential +0.25 eV and work of separation 4.94 J/m², with a bare work function of 4.60 eV for TiGa₃ and Ir–Ga nearest across (its joined cell's furthest atom, of Ga, moved 0.11 Å)"], "bonding": "shortest distance across 2.59 Å (Ir–Ga, the film's atom first); contacts within 1.17 times their covalent radii and 0.7 Å of both atoms' shortest: Ir–Ga 14.2 per nm² at 2.59 Å, Mn–Ga 14.2 per nm² at 2.67 Å, Ir–Ti 14.2 per nm² at 2.75 Å, Mn–Ti 14.2 per nm² at 2.83 Å", "magnetism": ["bulk MnIr is antiferromagnetic, with 3.4 µB on Mn, which came lowest from 6 collinear starts in VASP's r²SCAN before it was relaxed, by 252 meV for each magnetic atom; longer and non-collinear orders weren't tried, and the real crystal's may differ", "in our DFT code's spheres, which differ from VASP's, its magnetic atoms nearest the interface have 3.4 µB on Mn, against 3.9 µB on Mn at the bare face; inside the slab they have 3.4 µB on Mn", "MnIr's cells are counted as magnetic ones, and its slab's moments needn't cancel", "with spins started as in the bulk, the joined cell has −0.4 µB, and its parts 0.1"], "moments_of_the_structures_atoms_bohr_magnetons": [-0.0, -0.0, -0.0, -0.0, 0.0, -0.0, 0.0, -0.0, 0.0, -0.0, -0.2, -0.01, 0.1, -3.89, 3.55, 0.14, 0.01, -3.41, 3.45, -0.01, -0.07, -3.47, 3.4, 0.02], "structure": {"cell_A": [[3.751, 0.0, 0.0], [0.0, 3.751, 0.0], [0.0, 0.0, 35.84]], "symbols": "Ga Ga Ti Ga Ga Ga Ti Ga Ga Ga Ti Ga Ir Mn Mn Ir Ir Mn Mn Ir Ir Mn Mn Ir", "substrate_atoms": 12, "positions_from_the_learned_potential_A": [[1.88, 0.0, 6.7], [0.0, 1.88, 6.7], [0.0, 3.75, 8.94], [1.88, 1.87, 8.83], [0.0, 1.88, 11.04], [1.88, 0.0, 11.04], [1.88, 1.87, 13.19], [0.0, 3.75, 13.24], [1.88, 0.0, 15.37], [0.0, 1.88, 15.37], [3.75, 3.75, 17.5], [1.87, 1.88, 17.73], [1.88, 1.88, 29.14], [0.0, 0.0, 29.14], [1.88, 0.0, 27.23], [0.0, 1.88, 27.23], [1.88, 1.88, 25.32], [0.0, 0.0, 25.32], [1.88, 0.0, 23.4], [0.0, 1.88, 23.4], [1.88, 1.88, 21.49], [0.0, 0.0, 21.49], [1.88, 0.0, 19.57], [0.0, 1.88, 19.57]], "relaxed_positions_A": [[1.88, 0.0, 6.7], [0.0, 1.88, 6.7], [0.0, 3.75, 8.94], [1.88, 1.87, 8.83], [0.0, 1.88, 11.04], [1.88, 0.0, 11.04], [1.88, 1.88, 13.21], [0.0, 3.75, 13.23], [1.88, 0.0, 15.42], [0.0, 1.88, 15.4], [3.75, 3.75, 17.53], [1.88, 1.88, 17.76], [1.88, 1.88, 29.18], [0.0, 0.0, 29.18], [1.88, 0.0, 27.27], [0.0, 1.88, 27.27], [1.88, 1.88, 25.35], [0.0, 0.0, 25.35], [1.88, 0.0, 23.44], [0.0, 1.88, 23.43], [1.88, 1.88, 21.48], [0.0, 0.0, 21.53], [1.88, 0.0, 19.66], [0.0, 1.88, 19.55]], "largest_force_eV_per_A": 0.036}, "run_times": ["structure search with the learned potential PET-MAD and D3 (24 atoms): 66 s on 16 vCPUs (AMD EPYC).", "r²SCAN+rVV10 relaxation of a slab in our DFT code, 5 runs (12 to 24 atoms): 15 to 75 s each on 16 vCPUs (AMD EPYC, Intel Xeon).", "r²SCAN+rVV10 single point of a slab in our DFT code, 5 runs (12 to 24 atoms): 11 to 123 s each on 16 vCPUs (AMD EPYC)."]}